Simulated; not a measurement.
{"property": "formation energy and charge levels of a defect in a 2D semiconductor or insulator", "host": "monolayer GaS (GaSe type)", "formula": "GaS", "defect": "In on a site of Ga beside an adatom of H", "symbol": "In_Ga–H_ad", "series": ["Atoms on a site of Ga, beside an adatom of H, in monolayer GaS, with what is put in changing", "Monolayers with In on the site of a cation beside H as an adatom, with the host changing"], "method": "Plane-wave PAW DFT in our DFT code, on a free-standing monolayer that repeats only in its plane, with no symmetry and no vibrations. r²SCAN+rVV10 made 116 rough relaxations in a cell of 48 sites at one k-point, from different sites, remade bonds, random moves and net spins, and from the lowest neutral shapes among 120 relaxations in a learned potential. The search had no starts from the learned potential PET-MAD. In 3,051 other cases its starts gave a neutral form over 0.1 eV (4% of a typical gap) below the other first starts' in 1.0%, and such a form of another defect in 2.4%. That test covered only neutral states. r²SCAN+rVV10 relaxed the lowest few at each charge in the main cell of 144 sites at Γ, and HSE06, which has no dispersion here, relaxed the lowest few of those, and each charge's shape at the next. r²SCAN+rVV10 also tried HSE06's lowest. rev-vdW-DF2 relaxed only r²SCAN+rVV10's lowest, or failing that HSE06's. Each of these three functionals has its own lattice, which is held. Forces were brought under 0.025 eV/Å. The charges from −2 to +2 were tried. The screened hybrid is a single point on HSE06's structure. It is r²SCAN with a share of exact exchange that follows the sheet's calculated screening, from 15% at short range to 100% at long range. Spin–orbit coupling is only in the values that name it, which are single points with any moment along the normal. Each listed charge's lowest state in the main cell was tested by our DFT code's search for lower electronic states. A charged cell is corrected to a lone defect by our own form of the dielectric-slab correction (after Komsa and others, Phys. Rev. X 4, 031044), with r²SCAN+rVV10's static polarisabilities and the far atoms' potentials.", "lab_check_and_known_error": "This kind missed its lab check for levels, sites and ionisation energies, and passed it for the type of doping. The levels were measured by tunnelling in Mo and W dichalcogenides on substrates, while these sheets are free, and are themselves uncertain by 0.1 to 0.35 eV. With spin–orbit shifts added, HSE06's one-electron levels missed 21 measured depths by 0.30 eV on average (14% of the gap, against a mark of 10%), mostly by being shallower, and ordered 87% of clearly different pairs rightly. Its charge transition levels missed 12 by 0.29 eV (15%), the screened hybrid's by 0.27 (14%), and both ordered only 55% rightly. HSE06 had the measured type of doping in 24 of 26 cases, and the site, shape or spin in 10 of 14, some of them measured on thicker crystals, and two hosts' ionisation energies missed by 3% on average. Before doubtful measurements were set aside those were 25 of 29, 10 of 15 and, for three hosts, 6%. No formation energy was checked against a measurement. In r²SCAN+rVV10, and mostly in Mo and W dichalcogenides, a cell about twice as large moved formation energies and levels by 0.02 eV on average (under 1% of the mean energy or gap), though a shallow carrier's can move by 0.2. In that functional VASP repeated 49 formation energies to 0.02 eV on average (0.7% of their mean size), and 99 levels to under 0.01 eV (0.3% of the gap). In 59 cases from across this kind, a search with three times the starts found an HSE06 state that was over 0.1 eV lower (4% of a typical gap) at 10 of 195 charges, by up to 0.85 eV, though at none in a Mo or W dichalcogenide.", "definitions": "A defect counts as named while its guests stay near their sites and no other atom leaves its own by most of a bond. Other defects of the same atoms, such as swaps, weren't searched in full. Charge transition levels are thermodynamic, between the lowest shapes and spins found at each charge, and include the weakly screened energy of charging a sheet in vacuum. Of the band gaps, only the screened hybrid's and G₀W₀'s have that energy too, so a level just beyond another method's edge (a negative depth) can be inside a free sheet's gap. The screened hybrid's depths can be a few tenths of an eV too large, as its gap is mostly wider than G₀W₀'s and lacks spin–orbit coupling. A substrate or a dielectric would narrow the gap, and make donors and acceptors shallower. A carrier spreads over the cell if its mean weight on the outer half of the atoms is over 60% of that on all. A charge that is only such a carrier isn't counted, and a method that doesn't hold a charge has no value for its levels. A defect that is positive at mid-gap acts as a donor, and one that is negative as an acceptor, while a neutral one may still be a deep trap. There two charges are given where a level lies within 0.1 eV, and a neutral defect's spread carrier counts as given up. The screening length is 2π times the in-plane polarisability. One-electron levels are Kohn–Sham eigenvalues above that method's valence band, aligned by the far atoms with no charge correction. They're among the ten bands on either side of the last filled one, less those that spread over the cell. Without spin or spin–orbit coupling each holds two electrons. HSE06's solid reservoirs have r²SCAN+rVV10's cells, which are scaled to its own minimum unless they hold layers, chains or molecules. In a limit that is rich in one of the host's elements, the monolayer sets the other's, and no further compound is considered. A method in which the monolayer is unstable against its elements has no such limits. Heights count from the bent sheet, and nearest atoms are in Å from the defect's middle, with z along the normal. Moments are Hirshfeld's. A small v is a vacancy.", "notes": ["In HSE06 and r²SCAN+rVV10 neutral In_Ga–H_ad is metastable, since the same atoms are lower as another defect, which is described at the end. No barrier between them was calculated, and no other neutral value is of that form.", "In_Ga–H_ad(0) is counted, in r²SCAN+rVV10 and the runs that start from it, with another shape. There: One Ga lies 1.84 Å outwards from a site of Ga, with 1 H at 1.53 Å and 3 S at 2.31 Å. One In lies 0.37 Å inwards from a site of Ga, with 3 S at 2.57 Å. One H lies 2.28 Å beyond the sheet's outer plane of atoms, leaning from its nearest atom, with 1 Ga at 1.53 Å. The two sites are 2.44 Å apart, one above the other. The In and the H are 5.43 Å apart.", "At the charge +2, r²SCAN+rVV10 didn't hold a further hole at the defect.", "At the charge -2, r²SCAN+rVV10 didn't hold a further electron at the defect."], "host_values": {"lattice_constants_Å": {"HSE06": [3.598], "r²SCAN+rVV10": [3.577], "rev-vdW-DF2": [3.61]}, "bonds_in_HSE06_Å": {"Ga–S": [2.33], "Ga–Ga": [2.46]}, "band_gap_eV": {"HSE06": 3.24, "screened hybrid": 4.29, "r²SCAN+rVV10": 2.81, "rev-vdW-DF2": 2.43, "r²SCAN+rVV10 with spin–orbit coupling": 2.8, "G₀W₀ from r²SCAN, on HSE06's structure": 4.25}, "valence_band_from_the_vacuum_eV": {"HSE06": -6.78, "screened hybrid": -7.34, "r²SCAN+rVV10": -6.49, "rev-vdW-DF2": -6.45, "r²SCAN+rVV10 with spin–orbit coupling": -6.49}, "static_screening_length_in_r²SCAN+rVV10_Å": 32.8, "carriers_trapped_by_the_perfect_sheet": {"about": "In the same cells and methods, the sheet with no defect was searched for a pair of holes or of electrons that traps itself, from joined atoms and broken bonds, and in HSE06 for a single carrier, from a few distortions. A positive depth means that they are lower trapped than in the band, and a negative one that the state is metastable. No barrier to trapping was calculated, and none of this was checked against a measurement.", "states": [{"carriers": "two electrons", "structure_in_HSE06": "Of the host's atoms, these have drawn together: Ga–Ga from 4.36 to 2.71 Å. Of the host's atoms, these have drawn apart: Ga–S from 2.33 to 3.26 Å and Ga–S from 2.33 to 3.27 Å.", "transition": "(0/-2)", "below_the_conduction_band_eV": {"HSE06": -0.64, "screened hybrid": -0.13, "r²SCAN+rVV10": -0.77}}, {"carriers": "a hole", "structure_in_HSE06": "No bond is made or broken. The largest moment is 0.12 μB, on Ga.", "transition": "(+1/0)", "above_the_valence_band_eV": {"HSE06": -0.27, "screened hybrid": 0.25}}, {"carriers": "two holes", "structure_in_HSE06": "Of the host's atoms, these have drawn apart: Ga–Ga from 2.46 to 4.32 Å.", "transition": "(+2/0)", "above_the_valence_band_eV": {"HSE06": -0.43, "screened hybrid": 0.01, "r²SCAN+rVV10": -0.83}}]}, "formation_energy_eV_per_formula_unit": {"HSE06": -1.55, "r²SCAN+rVV10": -1.46, "rev-vdW-DF2": -1.28}}, "formation_energy_when_neutral_eV": {"caution": "Some of these results are doubtful; see the notes after them.", "from solid In (I4/mmm), H₂ gas and solid Ga (Cmce)": {"HSE06": 2.13, "r²SCAN+rVV10": 2.04, "rev-vdW-DF2": 2.05}, "on the two limits": "They are lower bounds, since a guest's own compounds with the host's elements may form first, which can raise them by several eV.", "Ga-rich, with In from solid In (I4/mmm) and H from H₂ gas": {"HSE06": 2.13, "r²SCAN+rVV10": 2.04, "rev-vdW-DF2": 2.05}, "S-rich, with In from solid In (I4/mmm) and H from H₂ gas": {"HSE06": 0.58, "r²SCAN+rVV10": 0.57, "rev-vdW-DF2": 0.77}, "notes_on_the_results": {"caution": ["At the charge 0, r²SCAN+rVV10 has another shape or spin than HSE06, and rev-vdW-DF2 starts from that. At the charge 0 the same atoms were 0.1 eV lower as another defect, in HSE06, which isn't counted."]}}, "energy_to_part_it_into_its_two_neutral_defects_eV": {"HSE06": 0.17, "r²SCAN+rVV10": 0.18, "rev-vdW-DF2": 0.12}, "charge_with_the_Fermi_level_at_mid_gap": {"HSE06": "+1", "screened hybrid": "+1", "r²SCAN+rVV10": "+1", "rev-vdW-DF2": "+1"}, "charges_stable_within_the_gap": {"HSE06": [1, -1], "screened hybrid": [1, 0, -1]}, "charge_transition_levels": [{"transition": "(+1/0)", "caution": "Some of these results are doubtful; see the notes after them.", "from_the_vacuum_eV": {"HSE06": -4.84, "screened hybrid": -4.95, "r²SCAN+rVV10": -4.93, "rev-vdW-DF2": -5.03, "r²SCAN+rVV10 with spin–orbit coupling": -4.92}, "above_the_valence_band_eV": {"HSE06": 1.94, "screened hybrid": 2.39, "r²SCAN+rVV10": 1.57, "rev-vdW-DF2": 1.42, "r²SCAN+rVV10 with spin–orbit coupling": 1.57}, "below_the_conduction_band_eV": {"HSE06": 1.3, "screened hybrid": 1.9, "r²SCAN+rVV10": 1.24, "rev-vdW-DF2": 1.01, "r²SCAN+rVV10 with spin–orbit coupling": 1.23}, "notes_on_the_results": {"caution": ["At the charge 0, r²SCAN+rVV10 has another shape or spin than HSE06, and rev-vdW-DF2 starts from that. At the charge 0 the same atoms were 0.1 eV lower as another defect, in HSE06, which isn't counted. In HSE06 the charge 0 is never the lowest (negative U)."]}}, {"transition": "(0/-1)", "caution": "Some of these results are doubtful; see the notes after them.", "from_the_vacuum_eV": {"HSE06": -4.95, "screened hybrid": -4.93, "r²SCAN+rVV10": -4.94, "rev-vdW-DF2": -5.19, "r²SCAN+rVV10 with spin–orbit coupling": -4.94}, "above_the_valence_band_eV": {"HSE06": 1.83, "screened hybrid": 2.41, "r²SCAN+rVV10": 1.55, "rev-vdW-DF2": 1.26, "r²SCAN+rVV10 with spin–orbit coupling": 1.55}, "below_the_conduction_band_eV": {"HSE06": 1.41, "screened hybrid": 1.88, "r²SCAN+rVV10": 1.25, "rev-vdW-DF2": 1.17, "r²SCAN+rVV10 with spin–orbit coupling": 1.25}, "notes_on_the_results": {"caution": ["At the charge 0, r²SCAN+rVV10 has another shape or spin than HSE06, and rev-vdW-DF2 starts from that. At the charge 0 the same atoms were 0.1 eV lower as another defect, in HSE06, which isn't counted. At the charge -1 the same atoms were 0.3 eV lower as another defect, in r²SCAN+rVV10's rough search, which isn't counted. In HSE06 the charge 0 is never the lowest (negative U)."]}}, {"transition": "(+1/-1)", "caution": "Some of these results are doubtful; see the notes after them.", "from_the_vacuum_eV": {"HSE06": -4.89, "screened hybrid": -4.94, "r²SCAN+rVV10": -4.93, "rev-vdW-DF2": -5.11, "r²SCAN+rVV10 with spin–orbit coupling": -4.93}, "above_the_valence_band_eV": {"HSE06": 1.88, "screened hybrid": 2.4, "r²SCAN+rVV10": 1.56, "rev-vdW-DF2": 1.34, "r²SCAN+rVV10 with spin–orbit coupling": 1.56}, "below_the_conduction_band_eV": {"HSE06": 1.36, "screened hybrid": 1.89, "r²SCAN+rVV10": 1.25, "rev-vdW-DF2": 1.09, "r²SCAN+rVV10 with spin–orbit coupling": 1.24}, "notes_on_the_results": {"caution": ["At the charge -1 the same atoms were 0.3 eV lower as another defect, in r²SCAN+rVV10's rough search, which isn't counted."]}}], "agreement_of_the_methods": "HSE06, r²SCAN+rVV10 and rev-vdW-DF2 agree on the sign of the formation energy from the elements, and span 0.09 eV, or 4% of the largest. HSE06, screened hybrid, r²SCAN+rVV10 and rev-vdW-DF2 agree on its charge at mid-gap. From the vacuum, the 4 functionals' (+1/0) levels span 0.19 eV, or 6% of HSE06's gap. From the vacuum, the 4 functionals' (0/-1) levels span 0.26 eV, or 8% of HSE06's gap. From the vacuum, the 4 functionals' (+1/-1) levels span 0.22 eV, or 7% of HSE06's gap.", "states": [{"charge": 1, "method": "HSE06", "net_spin_μB": 0, "structure": "One In lies 0.05 Å inwards and 0.25 Å sideways from a site of Ga, with 3 S at 2.47 (×2) and 2.63 Å and 1 Ga at 2.60 Å. One H lies 1.19 Å beyond the sheet's outer plane of atoms, in line with a site of S along the normal, with 1 S at 1.35 Å. The In and the H are 3.42 Å apart.", "Bader_charges_e": ["In +0.86", "H +0.09"], "one_electron_levels_in_the_gap_eV": {"HSE06": ["2.92: empty, 54% on Ga, 35% on S, 8% on In"], "r²SCAN+rVV10 with spin–orbit coupling": ["2.47 (×2): empty", "2.79 (×2): empty"]}, "charge_correction_eV": 0.82, "nearest_atoms": ["In 1.09 0.64 1.16", "H -1.09 -0.64 3.46", "S -1.02 -0.59 2.12", "S 0.88 2.75 2.44", "S 2.82 -0.60 2.43", "Ga 0.91 0.53 -1.43", "Ga -0.93 -2.83 1.18", "Ga -2.92 0.62 1.18", "Ga 2.69 3.69 1.27", "Ga 4.54 0.50 1.27"], "next_states_found": [{"higher_by_eV": {"HSE06": 0.01}, "net_spin_μB": 0, "structure": "One In lies on a site of Ga, with 3 S at 2.48 Å and 1 Ga at 2.60 Å. One H lies 1.15 Å beyond the sheet's outer plane of atoms, in line with a site of S along the normal, with 1 S at 1.35 Å. The In and the H are 5.20 Å apart."}, {"higher_by_eV": {"HSE06": 0.75}, "net_spin_μB": 0, "structure": "One Ga lies 1.88 Å outwards from a site of Ga, with 1 H at 1.53 Å and 3 S at 2.33 Å. One In lies 0.82 Å inwards from a site of Ga, with 6 S at 2.56 (×3), 2.89 (×2) and 2.91 Å. One H lies 2.34 Å beyond the sheet's outer plane of atoms, in line with a site of Ga along the normal, with 1 Ga at 1.53 Å. The two sites are 2.46 Å apart, one above the other. The In and the H are 5.05 Å apart."}]}, {"charge": 0, "method": "HSE06", "net_spin_μB": 1, "structure": "One Ga lies 1.81 Å outwards from a site of Ga, with 1 H at 1.54 Å and 3 S at 2.32 Å. One In lies 0.17 Å inwards from a site of Ga, with 3 S at 2.53 Å. One H lies 2.29 Å beyond the sheet's outer plane of atoms, in line with a site of Ga along the normal, with 1 Ga at 1.54 Å. The two sites are 2.46 Å apart, one above the other. The In and the H are 5.65 Å apart.", "largest_moments_μB": ["In 0.48", "S 0.11", "S 0.11", "S 0.11"], "Bader_charges_e": ["Ga +1.32", "In +0.93", "H -0.32"], "one_electron_levels_in_the_gap_eV": {"HSE06": ["0.55: up, filled, 50% on S, 42% on In, 7% on Ga", "2.03: down, empty, 46% on In, 44% on S, 10% on Ga"], "r²SCAN+rVV10 with spin–orbit coupling": ["0.80: filled", "1.71: empty"]}, "nearest_atoms": ["Ga 0.00 0.00 -3.03", "In 0.00 0.00 1.07", "H 0.00 0.00 -4.58", "S 1.91 -1.10 -2.32", "S 0.00 2.21 -2.32", "S -1.91 -1.10 -2.32", "S 0.00 2.19 2.33", "S 1.90 -1.10 2.33", "S -1.90 -1.10 2.33", "Ga 3.62 0.03 -1.22", "Ga -1.83 3.12 -1.22", "Ga 1.78 -3.15 -1.21", "Ga -1.78 -3.15 -1.21", "Ga -3.62 0.03 -1.22", "Ga 1.84 3.12 -1.22"], "next_states_found": [{"higher_by_eV": {"HSE06": 0.0}, "net_spin_μB": 1, "structure": "One Ga lies 1.84 Å outwards from a site of Ga, with 1 H at 1.54 Å and 3 S at 2.32 Å. One In lies 0.27 Å inwards from a site of Ga, with 3 S at 2.56 Å. One H lies 2.29 Å beyond the sheet's outer plane of atoms, with 1 Ga at 1.54 Å. The two sites are 2.46 Å apart, one above the other. The In and the H are 5.55 Å apart."}, {"higher_by_eV": {"HSE06": 0.3}, "net_spin_μB": 1, "structure": "One In lies 0.26 Å inwards and 0.65 Å sideways from a site of Ga, with 2 S at 2.50 Å and 3 Ga at 2.55 and 3.11 (×2) Å. From it, that site's other neighbours are 1 S at 3.10 Å. One H lies 1.16 Å beyond the sheet's outer plane of atoms, leaning from its nearest atom, with 1 S at 1.35 Å. The In and the H are 4.30 Å apart."}]}, {"charge": -1, "method": "HSE06", "net_spin_μB": 0, "structure": "One Ga lies 1.83 Å outwards from a site of Ga, with 1 H at 1.55 Å and 3 S at 2.33 Å. One In lies 0.53 Å inwards from a site of Ga, with 3 S at 2.75 Å. One H lies 2.31 Å beyond the sheet's outer plane of atoms, in line with a site of Ga along the normal, with 1 Ga at 1.55 Å. The two sites are 2.46 Å apart, one above the other. The In and the H are 5.31 Å apart.", "Bader_charges_e": ["Ga +1.31", "In +0.57", "H -0.35"], "one_electron_levels_in_the_gap_eV": {"HSE06": ["0.07 (×3): filled, 64% on S, 35% on Ga", "0.92: filled, 48% on S, 43% on In, 9% on Ga"], "r²SCAN+rVV10 with spin–orbit coupling": ["0.07 (×6): filled", "0.89 (×2): filled"]}, "charge_correction_eV": 0.8, "nearest_atoms": ["Ga 0.00 0.00 -3.05", "In 0.00 0.00 0.71", "H 0.00 0.00 -4.60", "S -1.96 -1.13 -2.47", "S 0.00 2.25 -2.47", "S 1.95 -1.13 -2.47", "S -1.86 -1.08 2.42", "S 0.00 2.15 2.42", "S 1.86 -1.08 2.42", "Ga 1.73 3.09 1.28", "Ga -1.73 3.09 1.28", "Ga 1.82 -3.05 1.28", "Ga 3.55 -0.05 1.28", "Ga -1.82 -3.05 1.28", "Ga -3.55 -0.05 1.28", "Ga 1.78 -3.08 -1.20", "Ga 3.55 0.00 -1.20", "Ga -1.78 -3.08 -1.20", "Ga -3.55 0.00 -1.20", "Ga -1.78 3.08 -1.20", "Ga 1.77 3.08 -1.20"]}], "lowest_neutral_shapes_of_the_search": [{"method": "r²SCAN+rVV10, roughly, in the small cell", "above_the_lowest_eV": 0.0, "net_spin_μB": 1, "structure": "One Ga lies 1.85 Å outwards from a site of Ga, with 1 H at 1.53 Å and 3 S at 2.31 Å. One In lies 0.38 Å inwards from a site of Ga, with 3 S at 2.57 Å. One H lies 2.28 Å beyond the sheet's outer plane of atoms, leaning from its nearest atom, with 1 Ga at 1.53 Å. The two sites are 2.44 Å apart, one above the other. The In and the H are 5.42 Å apart."}, {"method": "r²SCAN+rVV10, roughly, in the small cell", "above_the_lowest_eV": 0.02, "net_spin_μB": 1, "structure": "One Ga lies 1.83 Å outwards from a site of Ga, with 1 H at 1.54 Å and 3 S at 2.31 Å. One In lies 0.32 Å inwards from a site of Ga, with 3 S at 2.54 Å. One H lies 2.28 Å beyond the sheet's outer plane of atoms, in line with a site of Ga along the normal, with 1 Ga at 1.54 Å. The two sites are 2.44 Å apart, one above the other. The In and the H are 5.48 Å apart."}, {"method": "r²SCAN+rVV10, roughly, in the small cell", "above_the_lowest_eV": 0.12, "net_spin_μB": 1, "structure": "One In lies 0.08 Å sideways from a site of Ga, with 3 S at 2.50, 2.53 and 2.55 Å and 1 Ga at 2.60 Å. One H lies 1.34 Å beyond the sheet's outer plane of atoms, leaning from its nearest atom, with 1 S at 1.38 Å. Of the host's atoms, these have drawn apart: Ga–S from 2.33 to 2.91 Å. The In and the H are 3.11 Å apart."}, {"method": "r²SCAN+rVV10, roughly, in the small cell", "above_the_lowest_eV": 0.15, "net_spin_μB": 1, "structure": "One In lies 0.06 Å inwards and 0.07 Å sideways from a site of Ga, with 3 S at 2.50 (×2) and 2.51 Å and 1 Ga at 2.59 Å. One H lies 1.25 Å beyond the sheet's outer plane of atoms, leaning from its nearest atom, with 1 S at 1.38 Å. Of the host's atoms, these have drawn apart: Ga–S from 2.33 to 2.86 Å. The In and the H are 5.05 Å apart."}], "the_same_neutral_atoms_as_another_defect": {"lower_by_eV": {"HSE06": 0.07, "r²SCAN+rVV10": 0.15}, "method": "HSE06", "net_spin_μB": 1, "structure": "One In lies on a site of Ga, with 3 S at 2.50 (×2) and 2.52 Å and 1 Ga at 2.60 Å. One H lies in the sheet's middle plane, bridging two atoms, with 2 Ga at 1.89 and 2.00 Å. The In and the H are 2.61 Å apart."}, "run_times": ["r²SCAN+rVV10 single point in our DFT code (48 atoms): 14 s on 4 vCPUs (AMD EPYC).", "r²SCAN+rVV10 rough relaxations of the search, up to eight in turn, in our DFT code, 20 runs (49 atoms): 124 to 7,241 s each on 4 vCPUs (AMD EPYC 9755).", "relaxations with a learned potential, and not DFT (49 atoms): 6 s on one shared H100.", "r²SCAN+rVV10 single point in our DFT code, 5 runs (144 to 145 atoms): 40 to 240 s each on 16 vCPUs (AMD EPYC, AMD EPYC 9755).", "r²SCAN+rVV10 relaxation in our DFT code, 12 runs (145 atoms): 176 to 923 s each on 16 vCPUs (AMD EPYC 9755, Intel Xeon Platinum 8488C).", "HSE06 single point in our DFT code (144 atoms): 17 s on one H200.", "HSE06 relaxation in our DFT code, 10 runs (145 atoms): 14 to 34 s each on one H100.", "r²SCAN+rVV10 search for a lower electronic state in our DFT code, 6 runs (145 atoms): 357 to 680 s each on 16 vCPUs (AMD EPYC 9755, Intel Xeon Platinum 8488C).", "HSE06 search for a lower electronic state in our DFT code, 6 runs (145 atoms): 43 to 59 s each on one H100.", "screened hybrid single point in our DFT code (144 atoms): 36 s on one H200.", "screened hybrid single point with a search for a lower electronic state in our DFT code, 3 runs (145 atoms): 65 to 144 s each on one H100.", "rev-vdW-DF2 single point in our DFT code (144 atoms): 67 s on 16 vCPUs (AMD EPYC).", "rev-vdW-DF2 relaxation with a search for a lower electronic state in our DFT code, 3 runs (145 atoms): 226 to 619 s each on 16 vCPUs (AMD EPYC 9755).", "r²SCAN+rVV10 spin–orbit single point in our DFT code (144 atoms): 14 s on one H200.", "r²SCAN+rVV10 spin–orbit single point with a search for a lower electronic state in our DFT code, 3 runs (145 atoms): 15 to 39 s each on one H100."]}